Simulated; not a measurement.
{"formula": "Ce2PH2I", "space_group": "P-3m1", "property": "a calculation that gave no result", "of": {"calculation": "an absorption spectrum", "settings": {"gap": "HSE06", "wavelength": 589, "thickness": 500}}, "method": {"name": "an absorption spectrum, for the crystal as relaxed in r²SCAN", "program": "dft"}, "notes": ["The remaining notes are on the crystal's structure and ground state.", "r²SCAN leaves the 4f electron of trivalent Ce at the Fermi level, which can make an insulator a metal. A partly filled 4f shell has several states in r²SCAN, and a calculation can end in one that is up to 0.1 eV per atom above the lowest.", "Beside the open 4f shell of trivalent Ce, Eu or Yb, the gap in r²SCAN usually opens at the 4f levels, and was 4 to 8 times too narrow in our tests on five oxides.", "r²SCAN can choose the wrong magnetic order, or give one to a crystal that really has none."], "caution": "The crystal's structure or ground state is in some doubt; see the notes after the results.", "structure": {"cell": {"a": 4.098, "c": 8.588}, "sites": [["Ce", "2d", "1/3", "2/3", 0.2056], ["P", "1a", 0, 0, 0], ["H", "2d", "1/3", "2/3", 0.7623], ["I", "1b", 0, 0, 0.5]], "relaxed_in": "r²SCAN", "starting_structure": "a calculated one from the Alexandria database"}, "ground_state": {"method": "r²SCAN", "program": "dft", "energy_above_hull_meV_per_atom": 12, "magnetic_order": "antiferromagnetic", "kind_of_order_is_decided_in_this_method": false}, "notes_on_the_results": {"notes": ["The electrons settled in another state when the spectrum was calculated.", "The remaining notes are on the crystal's structure and ground state.", "The magnetic order is undecided, since the states that were compared may fill their orbitals differently."]}, "run_times": {"this_calculation": ["r²SCAN single point with independent-particle optics (12 atoms, 80 k-points, 1 k-point for the optics, 66 empty bands, spin-polarised): 1.8 min on 16 vCPUs (Intel Xeon)."]}}